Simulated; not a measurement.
{"formula": "YBiS", "space_group": "P4/nmm", "property": "relaxed structure and formation energy", "method": {"name": "r²SCAN+rVV10", "program": "dft"}, "notes": ["A learned potential took the relaxation's first steps, and DFT finished it. No distortion of lower symmetry was looked for, except any that an order of spins or orbitals brings, so the crystal may be unstable against one.", "The values with spin–orbit coupling rest on a further run, with no atom moved. All the others leave it out.", "The hull is built from a list of measured and predicted phases of these elements, in the same method. Most of those were relaxed by a learned potential and then loosely by DFT, which in a few left the potential's cell as it was.", "In our tests the cohesive energies of 22 transition metals missed by 0.4 eV per atom on average, and a compound carries its elements' errors in proportion.", "Without spin–orbit coupling, which lowers free atoms of Tl, Pb, Bi and Po, the cohesive energy is too high.", "The formation energy is relative to hcp Y (ferromagnetic in r²SCAN+rVV10, unlike the real metal; the moments lower that metal by about 40 meV per Y atom), rhombohedral Bi and orthorhombic S₈."], "caution": "Some of these results are doubtful; see the notes after them.", "values": {"formation_energy_eV_per_atom": -1.48, "energy_above_hull_meV_per_atom": 122, "cohesive_energy_eV_per_atom": 4.8, "band_gap_eV": 0.0, "states_at_fermi_level_per_eV_per_atom": null, "unenhanced_sommerfeld_coefficient_mJ_per_K2_per_mol_of_atoms": null, "density_g_per_cm3": 6.36, "volume_Å3_per_atom": 28.74, "magnetic_order": "none", "formation_energy_with_spin_orbit_eV_per_atom": -1.475, "band_gap_with_spin_orbit_eV": 0.0, "states_at_fermi_level_with_spin_orbit_per_eV_per_atom": null, "dimensions_of_bonding": 3, "is_polar": false, "nearest_neighbours_Å": {"Y–S": 2.68, "Bi–Bi": 3.31}, "neighbours": {"Y": "4 S at 2.68 Å and 4 Bi at 3.51 Å", "Bi": "4 Bi at 3.31 Å and 4 Y at 3.51 Å", "S": "4 Y at 2.68 Å [SY₄ tetrahedron, angles 104 to 122°]"}, "lowest_mixture_of_other_formulas": [{"formula": "Y2S3", "space_group": "Pnma", "share_of_atoms": 0.556, "formation_energy_eV_per_atom": -2.427, "structure_is_from": "the Materials Project"}, {"formula": "YBi", "space_group": "Fm-3m", "share_of_atoms": 0.222, "formation_energy_eV_per_atom": -1.141, "structure_is_from": "the Materials Project"}, {"formula": "Bi", "share_of_atoms": 0.222}], "energy_above_that_mixture_meV_per_atom": 122}, "structure": {"origin_choice": 2, "cell": {"a": 4.685, "c": 7.856}, "sites": [["Y", "2c", 0.25, 0.25, 0.3334], ["Bi", "2a", 0.75, 0.25, 0], ["S", "2b", 0.75, 0.25, 0.5]], "relaxed_in": "r²SCAN+rVV10", "before_relaxation": {"source": "a calculated one from the Alexandria database", "space_group": "P4/nmm", "origin_choice": 2, "cell": {"a": 4.743, "c": 7.877}, "sites": [["Y", "2c", 0.25, 0.25, 0.335], ["Bi", "2a", 0.75, 0.25, 0], ["S", "2b", 0.75, 0.25, 0.5]]}}, "notes_on_the_results": {"notes": ["In a separate calculation of its elastic constants at 0 K, a strain lowered the structure's energy, so it came out mechanically unstable. These values are for it undistorted.", "Through its 4 S, Y shares edges with 4 Y, and corners with 4 Y (Y–S–Y 122°). That count leaves out Bi.", "The Y₂S₃ in the mixture lies 10 meV per atom below a measured form, which is in space group P2_1/m (COD 4030479).", "Another structure of this formula, one built by analogy with a form of YPS, in space group P4/nmm too but with its atoms arranged differently, lies 15 meV per atom above the crystal.", "No lower state came from starting with parallel spins.", "No value is given for the states at the Fermi level or the Sommerfeld coefficient, since the k-mesh may be too coarse for them."], "on_the_method": {"known_error": "On compounds with a large volume per atom in our tests, it missed measured formation enthalpies by 0.06 eV per atom and volumes by 1.7% on average. Its competing phases and elements may have used any of our builds. Put on one zero, their energies agreed within 0.13 meV per atom in nine of ten, but about one magnetic run in fifty ended in another state."}}, "run_times": {"relaxation_and_ground_state": ["The learned potential PET-MAD, first guess at the structure, which DFT may not use (6 atoms): 9 s on 4 vCPUs (Intel Xeon).", "r²SCAN+rVV10 single point, 5 runs (6 atoms): from 6 s (192 k-points, light settings) to 10 s (512 k-points) on 4 vCPUs (AMD EPYC), summing to 39 s.", "r²SCAN+rVV10 relaxation (6 atoms, 216 k-points, 6 steps): 10 s on 4 vCPUs (AMD EPYC).", "r²SCAN+rVV10 single point with band energies (6 atoms, 294 k-points, bands at 144 k-points): 5 s on 16 vCPUs (AMD EPYC).", "r²SCAN+rVV10 single point with density of states (6 atoms, 108 k-points, 864-point k-mesh for the density of states): 9 s on 4 vCPUs (AMD EPYC).", "r²SCAN+rVV10+SOC single point with density of states (6 atoms, 108 k-points, 864-point k-mesh for the density of states): 11 s on 16 vCPUs (AMD EPYC).", "Together these used 8.7 vCPU-minutes."]}}